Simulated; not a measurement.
{"property": "core-level binding energies and their shifts (XPS)", "surface": "amorphous InGaZnO₄ with 6.9 OH per nm²", "species": "What this step leaves on the surface.", "step": "First ligand exchange, on amorphous InGaZnO₄ with 6.9 OH per nm²: HfCl₄ binds at O–H and loses Cl as HCl", "equation": "O–H* + HfCl₄ → O–HfCl₃* + HCl", "notation": "A star marks what is bound to the surface.", "molecules": ["HfCl₄, hafnium tetrachloride", "HCl, hydrogen chloride"], "structure_from": "r²SCAN+rVV10 in our DFT code relaxed it, after a search with a learned potential. Nothing here shows that the step occurs, and the product may have lower forms.", "series": ["Core levels after a step on several surfaces: HfCl₄ binds at X–H and loses Cl as HCl, changing the surface", "Core levels after a step on amorphous InGaZnO₄ with 6.9 OH per nm²: MCl₄ binds at O–H and loses Cl as HCl, changing the central atom M", "Core levels after a step on amorphous InGaZnO₄ with 6.9 OH per nm²: HfL₄ binds at O–H and loses L as HL, changing the ligand L"], "slab": "The slab was cut from a glass that the learned potential PET-MAD-S 1.6 quenched from the melt, and that r²SCAN+rVV10 relaxed to zero stress. Its lower part is held, and carries three split water molecules. That potential placed the water, and annealed the slab, and r²SCAN+rVV10 then chose among several forms. Here its cell has 55 O, 12 Zn, 12 In, 12 Ga, 13 H, Hf and 3 Cl in all, on 1.16 nm², which makes 0.86 of the added species per nm². This is one patch of 1.2 nm² of one glass, whose sites differ from each other and from other patches'. The clean face is metastable, as a rearranged form of a slab of 105 atoms lies about 0.4 eV lower in r²SCAN+rVV10.", "definition": "A binding energy is the energy that takes one electron out of that atom's core shell, with the other electrons relaxed and the nuclei held, as in the main line of an X-ray photoelectron spectrum (XPS). It counts from the clean face's vacuum level, with the substrate's own lines held where they are on the clean face, as spectra are aligned in practice. A measured spectrum counts from the sample's Fermi level, and so lies several eV lower, so it's the distances between the lines here, the substrate's included, that compare with one. A shift is this line less the other, so that a positive one is a higher binding energy. Its initial-state part is the change in the depth of the shell's Kohn–Sham level without a hole, and its final-state part is the rest, which is negative where the hole is better screened. Satellites, multiplets and vibrations are left out.", "method": "Plane-wave PAW DFT in VASP 6.6.1, in r²SCAN, HSE06 and PBEsol, all on that one structure, with a cutoff of 450 eV, real-space projectors, Gaussian smearing of 0.05 eV, the Γ point, and the Coulomb kernel cut off across the vacuum. The PAW files are O, Zn, In_d, Ga_d, H, Hf_sv_GW and Cl_GW. Each energy is the difference of two self-consistent total energies, with and without the hole (ΔSCF). The hole is spherical and has no spin, and the rest of the core is frozen. The runs have no spin. The electron leaves the slab. Our own classical correction turns the thin slab, with a hole in every cell, into a thick solid with one hole. It treats the hole as a charge in a layered dielectric (after Komsa and Pasquarello, Phys. Rev. Lett. 110, 095505, 2013), whose permittivity is the slab's own answer to a field in r²SCAN. With a hole the bands' fillings are held, with few or no empty bands, so VASP's warnings of too few bands and of their order are expected. The energy is minimised until a step gains under 3 meV, or for at most 16 steps (twice, if those still gain over 30), in PBEsol from the ground state's orbitals, and then in each other functional from the last one's. That aims at the state which grows out of the ground state, though where the hole pulls an empty level down, electrons can drift into it. Charges are Bader's, from critic2, and count the hole's own. They're only a rough guide to a shift, since a hole makes its atom's basin swell, and the border between two atoms of one element moves easily. So a species' gain of Bader electrons overstates what the hole draws from the slab, most of all where its atom is bonded to the surface. A bond here is a distance within about 0.4 Å of the sum of two covalent radii.", "scale": "The calculation gives only differences, so each functional is made to match one measured line of each element, which no shift depends on: Hf 4f7/2 at 14.2 eV from the Fermi level in hafnium (as given by the X-Ray Data Booklet), with HSE06 made to match r²SCAN on HfCl4 gas instead; Cl 2p3/2 at 207.39 eV in HCl gas (as given by Beach, 1985); O 1s at 539.9 eV in H2O gas (as given by Ozaki et al., 2016); Ga 2p3/2 at 1116.4 eV from the Fermi level in gallium (as given by the X-Ray Data Booklet), with HSE06 made to match r²SCAN on GaMe3 gas instead; In 3d5/2 at 443.9 eV from the Fermi level in indium (as given by the X-Ray Data Booklet), with HSE06 made to match r²SCAN on InMe3 gas instead; Zn 2p3/2 at 1021.8 eV from the Fermi level in zinc (as given by the X-Ray Data Booklet), with HSE06 made to match r²SCAN on ZnMe2 gas instead. ", "known_errors": "Our lab check was on OH, water and small molecules on oxides, half of them on TiO₂. r²SCAN missed 14 measured shifts between two lines of one element in one sample by 0.30 eV on average, or 11% of their mean size (HSE06 by 0.31 eV and PBEsol by 0.29 eV), and by 1.1 at most, and had the right sign in 14 of the 14 of 0.2 eV or more. It missed 4 distances between lines of unlike elements by 0.34 eV on average, or 0.16% (HSE06 by 0.26 eV and PBEsol by 0.53 eV), and by 0.5 at most. That met our own marks. It had no case like this one, with such a species on this sort of substrate, so these values' errors may be larger. A transition metal's own line in a compound is less sure: r²SCAN missed 6 measured shifts of Ti, Cr, Fe and Co between gases by 0.45 eV on average, or 18% (HSE06 by 0.30 eV). The scale of Hf, Ga, In and Zn is set in a metallic crystal, and carries over to other materials less well. On such scales r²SCAN's binding energies of gases were off from measurements by -0.1 to +0.1 eV for Sn, -1.2 to -0.3 eV for Ti, -1.1 to -0.3 eV for Cr, +0.3 to +0.4 eV for Fe and +0.2 to +0.9 eV for Co (at most 0.3%), and no other element was tested. A distance between such a line and another element's has that error too, and shifts between like compounds should be surer. On the molecules by which we chose the PAW files, r²SCAN's shifts differed on average from those of all-electron PySCF, whose whole core relaxes, by 0.04 eV for Hf (2%; 3 molecules; 0.25 eV in the final-state part alone), 0.09 eV for Cl (3%; 7 molecules; 0.03 eV in the final-state part alone), 0.03 eV for O (2%; 8 molecules; 0.05 eV in the final-state part alone), 0.04 eV for Ga (2%; 4 molecules; 0.29 eV in the final-state part alone), 0.04 eV for In (2%; 3 molecules; 0.08 eV in the final-state part alone) and 0.14 eV for Zn (6%; 3 molecules; 0.29 eV in the final-state part alone). In tests on a few insulators and semiconductors, a line moved by 0.03 eV on average and 0.16 at most with the holes twice as far apart, at the same coverage (21 holes, in PBEsol); by 0.03 eV on average and 0.10 at most with a thicker slab (9 holes, in PBEsol); by 0.01 eV on average and 0.08 at most with a finer k-mesh (15 holes, in PBEsol); by 0.03 eV on average and 0.13 at most with a cutoff of 600 eV and exact projectors (9 holes, in r²SCAN). Between our thin slabs of one compound, the distance of the substrate's own lines from each other varies by up to about 0.4 eV (0.7 in SrTiO₃). No shift of a surface species from a free molecule was checked against measurements, and such a one also has the error of the face's vacuum level. The lines are for this coverage, and include the field of the species in the other cells. In three PBEsol tests outside metals, a quarter of the coverage moved a line by 0.14 to 0.37 eV, or 14 to 27% of the species' change to the vacuum level. A line also depends on its structure: bonds 0.02 Å shorter moved one molecule's Hf 4f by 0.22 eV.", "substrate": {"about": "Its own lines are of a hole on one atom near the clean slab's middle, which is only 5 Å under its outermost atoms, moved by their initial-state shifts to the mean of that element's atoms there.", "binding_energy_eV": {"In 3d5/2": {"r²SCAN": 448.97, "HSE06": 449.05, "PBEsol": 448.82}, "Ga 2p3/2": {"r²SCAN": 1121.72, "HSE06": 1121.84, "PBEsol": 1121.49}, "Zn 2p3/2": {"r²SCAN": 1025.85, "HSE06": 1025.97, "PBEsol": 1025.75}, "O 1s": {"r²SCAN": 534.55, "HSE06": 534.54, "PBEsol": 534.64}}, "standard_deviation_of_those_atoms'_levels_in_r²SCAN_eV": {"In": 0.35, "Ga": 0.36, "Zn": 0.21, "O": 0.43}, "electronic_permittivity_in_the_slab's_middle_in_r²SCAN": 4.0, "change_of_the_vacuum_level_from_the_clean_face's_in_r²SCAN_eV": 0.4}, "lines": [{"line": "Hf 4f7/2", "atom": "Hf1", "which_is": "Hf in Cl3Hf, bonded to 3 Cl, and to 2 O of the surface", "atoms_like_it_with_itself": 1, "bond_lengths_ang": {"Cl": [2.37, 2.39, 2.54], "surface O": [1.86, 2.13]}, "height_over_the_clean_face's_outermost_heavy_atom_ang": 0.7, "binding_energy_eV": {"r²SCAN": 22.02, "HSE06": 22.07, "PBEsol": 21.56}, "shifts": [{"from": "free HfCl4's Hf bonded to 4 Cl", "eV": {"r²SCAN": -2.25, "HSE06": -2.2, "PBEsol": -2.32}, "initial-state_part_in_r²SCAN_eV": -1.31, "final-state_part_in_r²SCAN_eV": -0.94}], "in_r²SCAN": {"bader_charge_without_and_with_the_hole_e": [2.45, 2.51], "species'_gain_of_bader_electrons_with_the_hole": 0.41, "correction_for_the_hole's_images_already_included_eV": 3.01}}, {"line": "Cl 2p3/2", "atom": "Cl2", "which_is": "Cl in Cl3Hf, bonded to Hf, and to Ga of the surface", "atoms_like_it_with_itself": 1, "bond_lengths_ang": {"Hf": [2.54], "surface Ga": [2.61]}, "height_over_the_clean_face's_outermost_heavy_atom_ang": -1.1, "binding_energy_eV": {"r²SCAN": 203.99, "HSE06": 204.04, "PBEsol": 203.89}, "shifts": [{"from": "free HfCl4's Cl bonded to Hf", "eV": {"r²SCAN": -2.14, "HSE06": -2.11, "PBEsol": -2.25}, "initial-state_part_in_r²SCAN_eV": -0.83, "final-state_part_in_r²SCAN_eV": -1.31}], "in_r²SCAN": {"bader_charge_without_and_with_the_hole_e": [-0.68, 0.02], "species'_gain_of_bader_electrons_with_the_hole": 0.19, "correction_for_the_hole's_images_already_included_eV": 2.82}}, {"line": "Cl 2p3/2", "atom": "Cl3", "which_is": "Cl in Cl3Hf, bonded to Hf", "atoms_like_it_with_itself": 2, "bond_lengths_ang": {"Hf": [2.37]}, "height_over_the_clean_face's_outermost_heavy_atom_ang": 2.9, "binding_energy_eV": {"r²SCAN": 203.99, "HSE06": 204.06, "PBEsol": 203.95}, "shifts": [{"from": "free HfCl4's Cl bonded to Hf", "eV": {"r²SCAN": -2.13, "HSE06": -2.09, "PBEsol": -2.19}, "initial-state_part_in_r²SCAN_eV": -1.31, "final-state_part_in_r²SCAN_eV": -0.82}], "in_r²SCAN": {"bader_charge_without_and_with_the_hole_e": [-0.66, 0.09], "species'_gain_of_bader_electrons_with_the_hole": 0.17, "range_of_the_like_atoms'_initial-state_shifts_from_this_one_eV": [0.0, 0.16], "correction_for_the_hole's_images_already_included_eV": 3.26}}, {"line": "O 1s", "atom": "O4", "which_is": "surface O bonded to H and Ga, and to Hf of the species", "atoms_like_it_with_itself": 1, "bond_lengths_ang": {"H": [0.96], "Ga": [1.91], "species Hf": [2.13]}, "height_over_the_clean_face's_outermost_heavy_atom_ang": 0.8, "binding_energy_eV": {"r²SCAN": 537.84, "HSE06": 537.89, "PBEsol": 537.74}, "shifts": [{"from": "the substrate's own line", "eV": {"r²SCAN": 3.29, "HSE06": 3.35, "PBEsol": 3.09}, "initial-state_part_in_r²SCAN_eV": 1.85, "final-state_part_in_r²SCAN_eV": 1.44}], "in_r²SCAN": {"bader_charge_without_and_with_the_hole_e": [-1.29, -0.79], "correction_for_the_hole's_images_already_included_eV": 2.98}}, {"line": "Ga 2p3/2", "atom": "Ga5", "which_is": "surface Ga bonded to 4 O, and to Cl of the species", "atoms_like_it_with_itself": 1, "bond_lengths_ang": {"O": [1.83, 1.84, 1.91, 1.91], "species Cl": [2.61]}, "height_over_the_clean_face's_outermost_heavy_atom_ang": -1.0, "binding_energy_eV": {"r²SCAN": 1122.59, "HSE06": 1122.75, "PBEsol": 1122.32}, "shifts": [{"from": "the substrate's own line", "eV": {"r²SCAN": 0.87, "HSE06": 0.91, "PBEsol": 0.83}, "initial-state_part_in_r²SCAN_eV": 0.54, "final-state_part_in_r²SCAN_eV": 0.33}], "in_r²SCAN": {"bader_charge_without_and_with_the_hole_e": [1.9, 2.27], "correction_for_the_hole's_images_already_included_eV": 2.78}}, {"line": "O 1s", "atom": "O6", "which_is": "surface O bonded to Ga, and to Hf of the species", "atoms_like_it_with_itself": 1, "bond_lengths_ang": {"Ga": [1.83], "species Hf": [1.86]}, "height_over_the_clean_face's_outermost_heavy_atom_ang": -0.4, "binding_energy_eV": {"r²SCAN": 535.65, "HSE06": 535.66, "PBEsol": 535.67}, "shifts": [{"from": "the substrate's own line", "eV": {"r²SCAN": 1.1, "HSE06": 1.13, "PBEsol": 1.03}, "initial-state_part_in_r²SCAN_eV": 0.58, "final-state_part_in_r²SCAN_eV": 0.52}], "in_r²SCAN": {"bader_charge_without_and_with_the_hole_e": [-1.19, -0.71], "correction_for_the_hole's_images_already_included_eV": 2.91}}], "agreement_of_the_functionals": {"shifts_whose_sign_they_agree_on": 6, "shifts_whose_sign_they_disagree_on": 0, "their_mean_span": "0.13 eV, or 7% of the shifts' mean size"}, "clean_face's_top_atoms'_binding_energies_in_r²SCAN_eV": ["O bonded to H, Ga and In, 2.7 Å deep: 535.99", "O bonded to H, Ga and In, 0.3 Å deep: 537.20", "Ga bonded to 4 O, 2.0 Å deep: 1121.90", "Ga bonded to 4 O, 2.5 Å deep: 1122.23", "O bonded to H and Ga, 0.0 Å deep: 536.09", "O bonded to H and Ga, 0.4 Å deep: 536.46", "O bonded to H and 2 Zn, 1.8 Å deep: 536.45", "O bonded to H, In and Zn, 0.5 Å deep: 535.83", "Ga bonded to 5 O, 1.8 Å deep: 1122.26"], "structure": {"about": "In Å, with z along the outward normal. The atoms with lines are numbered, and the rest of the species and the slab's nearest atoms follow.", "cell_ang": [[10.829, 0.0, 0.0], [0.318, 10.751, 0.0], [0.0, 0.0, 25.0]], "atoms": ["Hf1 0.00 0.00 0.00", "Cl2 0.08 -1.74 -1.85", "Cl3 0.54 0.80 2.16", "O4 1.93 -0.90 0.03", "Ga5 2.62 -1.18 -1.73", "O6 0.22 1.46 -1.13", "Cl -2.33 -0.44 0.25", "H 2.59 -0.61 0.66", "O 3.22 -2.69 -2.57", "Ga 1.14 1.61 -2.71", "O 2.48 0.34 -2.75", "O 4.47 -0.87 -1.33", "H -2.76 1.00 -1.68", "Zn 4.42 0.86 -2.03", "Ga 5.18 -2.21 -2.49", "H -2.20 -3.55 -1.45", "O 0.11 0.96 -4.09", "O 1.84 3.22 -3.19", "Ga -1.15 -4.30 -3.50", "O 0.71 -4.64 -3.27", "O -3.06 1.10 -2.59", "Ga 2.50 -4.21 -3.25", "O 1.30 -1.83 -5.05", "H 3.40 2.42 -0.20", "O -1.64 -2.96 -4.64", "O -2.26 -4.35 -1.99"]}, "run_times": ["the ground state of a slab in VASP, in PBEsol and then r²SCAN and then HSE06, with its answer to a field (108 atoms): 1,715 s on 16 vCPUs (Intel Xeon).", "a core hole of a slab in VASP, in PBEsol and then r²SCAN and then HSE06, 6 runs (108 atoms): 1,366 to 3,081 s each on 16 vCPUs (AMD EPYC)."]}